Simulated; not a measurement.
{"formula": "MnNi5Al4", "space_group": "P4/mmm", "property": "electric field gradients and quadrupole couplings", "method": {"name": "r²SCAN", "program": "our DFT code", "known_error": "In our tests on 74 crystals, none a known magnet or with a U, 83 quadrupole couplings lay typically 10% from the measured ones, but small ones can be far off, and in four salts with nearly degenerate d orbitals Fe's Mössbauer splittings were mostly 1.6 to 3 times too large."}, "notes": ["The gradients are for atoms at rest. Vzz is the tensor's principal value of largest size. A coupling is the size of eQVzz/h, for the isotope's tabulated quadrupole moment Q (Stone, IAEA, INDC(NDS)-0833, 2021). A site's number counts its element's sites in the structure's order.", "The gradients are those of the magnetic state, whose order, uneven filling of the orbitals or slight distortion can give a site a gradient or an asymmetry that the structure's symmetry forbids. Where it makes a site's atoms differ, the largest is given. An NQR line leaves out the hyperfine field of that order, which would split it.", "The remaining notes are on the crystal's structure and ground state.", "r²SCAN can give a metal moments that are too large, or that the real one lacks, and can choose the wrong order."], "caution": "Some of these results are doubtful; see the notes after them.", "structure": {"cell": {"a": 2.87, "c": 14.404}, "sites": [["Mn", "1a", 0, 0, 0], ["Ni", "1d", 0.5, 0.5, 0.5], ["Ni", "2h", 0.5, 0.5, 0.1042], ["Ni", "2h", 0.5, 0.5, 0.3021], ["Al", "2g", 0, 0, 0.2025], ["Al", "2g", 0, 0, 0.401]], "relaxed_in": "r²SCAN", "starting_structure": "a calculated one from the Alexandria database"}, "values": {"sites": {"Mn": {"Vzz_1e21_V_per_m2": 0.84, "asymmetry": 0.0, "isotope": "55Mn", "quadrupole_coupling_size_MHz": 6.69, "highest_NQR_line_MHz": 2.01}, "Ni1": {"Vzz_1e21_V_per_m2": null}, "Ni2": {"Vzz_1e21_V_per_m2": -1.34, "asymmetry": 0.0, "isotope": "61Ni", "quadrupole_coupling_size_MHz": 5.25, "highest_NQR_line_MHz": 2.62}, "Ni3": {"Vzz_1e21_V_per_m2": -0.34, "asymmetry": 0.0, "isotope": "61Ni", "quadrupole_coupling_size_MHz": 1.34, "highest_NQR_line_MHz": 0.67}, "Al1": {"Vzz_1e21_V_per_m2": -0.22, "asymmetry": 0.0, "Vzz_axis": "along c", "isotope": "27Al", "quadrupole_coupling_size_MHz": 0.786, "highest_NQR_line_MHz": 0.236}, "Al2": {"Vzz_1e21_V_per_m2": 0.0}}}, "ground_state": {"method": "r²SCAN", "program": "our DFT code", "energy_above_hull_meV_per_atom": 19, "magnetic_order": "ferromagnetic", "kind_of_order_is_decided_in_this_method": false}, "notes_on_the_results": {"notes": ["In 10²¹ V/m², Vzz comes out as −0.06 (asymmetry 0.00) at Ni1. That isn't given as a value, since it changes much with the k-points.", "At Al1, a coarser mesh of k-points changes the gradient by 7%.", "By Löwdin's projections, Al1's p orbital along the axis of Vzz holds 0.92 electrons, and the two across it 0.83 each on average. These counts move charge from anions to cations, so they compare only between sites with like neighbours, and to about 0.03 electron. In our tests an imbalance of under 0.2 electron followed the gradient poorly.", "At Al2, Vzz is under 0.005 in size, and is counted as zero.", "The gradient at Ni2 and Ni3 is less sure than the known error says. In our repeats of gradients over 0.3 × 10²¹ V/m² that passed our other checks, our DFT code's and VASP's sizes differed by over a quarter at 17 of 48 sites of Ni and 12 of 44 of Ir, against 4% of all others.", "At Mn, Ni2 and Ni3, a coarser mesh of k-points may change the gradient by up to a quarter, or by 0.04 × 10²¹ V/m² where it is small.", "The remaining notes are on the crystal's structure and ground state.", "The magnetic order is undecided, since the lowest states are too close to rank with confidence."]}, "run_times": {"this_property": ["Our DFT code, r²SCAN single point with electric field gradients, 2 runs (10 atoms, spin-polarised): 38 s (1,452 k-points) and 89 s (3,136 k-points) on 16 vCPUs (AMD EPYC).", "Our DFT code, r²SCAN single point (10 atoms, 1,152 k-points, spin-polarised): 39 s on 16 vCPUs (AMD EPYC).", "Together these used 44 vCPU-minutes."]}}